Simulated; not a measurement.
{"formula": "LaGdZr2O7", "space_group": "Imma", "property": "relaxed structure and formation energy", "method": {"name": "r²SCAN", "program": "dft", "known_error": "On oxides and halides in our tests, it missed measured formation enthalpies by 0.07 eV per atom and volumes by 1% on average. Its competing phases and elements may have used any of our builds. Put on one zero, their energies agreed within 0.13 meV per atom in nine of ten, but about one magnetic run in fifty ended in another state."}, "notes": ["A learned potential took the relaxation's first steps, and DFT finished it. No distortion of lower symmetry was looked for, except any that an order of spins or orbitals brings, so the crystal may be unstable against one.", "The hull is built from a list of measured and predicted phases of these elements, in the same method. Most of those were relaxed by a learned potential and then loosely by DFT, which in a few left the potential's cell as it was.", "In our tests the cohesive energies of 22 transition metals missed by 0.4 eV per atom on average, and a compound carries its elements' errors in proportion.", "A label such as Zr1 counts that element's sites, in the structure's order.", "Our list of phases has no other structure of this formula, so none was compared.", "The gap in r²SCAN is typically 20 to 30% too narrow, by our tests.", "r²SCAN can choose the wrong magnetic order, or give one to a crystal that really has none."], "structure": {"cell": {"a": 7.564, "b": 7.556, "c": 10.703}, "sites": [["La", "4a", 0, 0, 0], ["Gd", "4c", 0.25, 0.25, 0.25], ["Zr", "4b", 0, 0, 0.5], ["Zr", "4d", 0.25, 0.25, 0.75], ["O", "4e", 0, 0.25, 0.1337], ["O", "4e", 0, 0.25, 0.4158], ["O", "4e", 0, 0.25, 0.8339], ["O", "16j", 0.2082, 0.0387, 0.6265]], "relaxed_in": "r²SCAN", "before_relaxation": {"source": "a guess, made by putting other elements into another crystal's structure, and relaxing or resizing it with learned potentials", "space_group": "Imma", "cell": {"a": 7.557, "b": 7.558, "c": 10.693}, "sites": [["La", "4a", 0, 0, 0], ["Gd", "4c", 0.25, 0.25, 0.25], ["Zr", "4b", 0, 0, 0.5], ["Zr", "4d", 0.25, 0.25, 0.75], ["O", "4e", 0, 0.25, 0.1334], ["O", "4e", 0, 0.25, 0.4155], ["O", "4e", 0, 0.25, 0.834], ["O", "16j", 0.2084, 0.0384, 0.6265]]}}, "values": {"formation_energy_eV_per_atom": -3.771, "energy_above_hull_meV_per_atom": 12, "cohesive_energy_eV_per_atom": 7.34, "band_gap_eV": 4.06, "gap_is_direct": false, "least_direct_gap_eV": 4.09, "density_g_per_cm3": 6.41, "volume_Å3_per_atom": 13.9, "magnetic_order": "antiferromagnetic", "kind_of_order_is_decided_in_this_method": true, "net_moment_μB_per_formula_unit": 0.0, "dimensions_of_bonding": 3, "is_polar": false, "nearest_neighbours_Å": {"Zr–O": 2.09, "Gd–O": 2.26, "La–O": 2.37}, "neighbours": {"La": "8 O (2 at 2.37, 2 at 2.59 and 4 at 2.61 Å)", "Gd": "8 O (2 at 2.26, 4 at 2.57 and 2 at 2.59 Å, the nearest two 180° apart)", "Zr1 and Zr2": "6 O at 2.09 to 2.10 Å [ZrO₆ octahedron, angles 81 to 99°]", "O1": "2 Gd at 2.26 Å and 2 La at 2.37 Å", "O2": "2 Zr at 2.09 Å (129° apart) and 2 Gd at 2.59 Å", "O3": "2 Zr at 2.09 Å (129° apart) and 2 La at 2.59 Å", "O4": "2 Zr at 2.10 Å (129° apart), 1 Gd at 2.57 Å and 1 La at 2.61 Å"}, "shortest_distances_of_other_pairs_Å": {"La–La": 3.78, "Gd–Zr": 3.78, "Zr–Zr": 3.78, "La–Gd": 3.78, "La–Zr": 3.78, "Gd–Gd": 3.78}, "lowest_mixture_of_other_formulas": [{"formula": "La2Zr2O7", "space_group": "Fd-3m", "share_of_atoms": 0.5, "formation_energy_eV_per_atom": -3.801, "structure_is_from": "the Materials Project"}, {"formula": "Gd4Zr3O12", "space_group": "P-1", "share_of_atoms": 0.432, "formation_energy_eV_per_atom": -3.768, "structure_is_by_analogy": true}, {"formula": "ZrO2", "space_group": "P2_1/c", "share_of_atoms": 0.068, "formation_energy_eV_per_atom": -3.742, "structure_is_from": "the Materials Project"}], "energy_above_that_mixture_meV_per_atom": 12}, "notes_on_the_results": {"notes": ["Through its 8 O, La shares edges with 2 La, 4 Gd and 6 Zr. Through its 8 O, Gd shares edges with 4 La, 2 Gd and 6 Zr. Through its 6 O, Zr1 shares edges with 2 La and 4 Gd, and corners with 6 Zr (Zr–O–Zr 129°). Through its 6 O, Zr2 shares edges with 4 La and 2 Gd, and corners with 6 Zr (Zr–O–Zr 129°).", "The formation energy is relative to double hcp La, ferromagnetic hcp Gd, ω-Zr (lower in r²SCAN than its usual form) and O₂ molecules.", "The relaxed crystal is itself among the listed phases, one built by analogy with a form of LaNdZr₂O₇.", "The band gap is indirect, from the zone-boundary point k = (0, 0, 1) to Γ. The least direct gap lies at Γ. Here k is in the reciprocal axes of the conventional cell."]}, "run_times": {"relaxation_and_ground_state": ["The learned potential PET-OMat, first guess at the structure, which DFT may not use (22 atoms): 14 s on 4 vCPUs (AMD EPYC).", "r²SCAN single point, 4 runs (22 atoms, spin-polarised): from 20 s (3×3×3 k-mesh, light settings) to 54 s (3×3×3 k-mesh) on 4 vCPUs (Intel Xeon), summing to 2.1 min.", "r²SCAN single point, 7 runs (spin-polarised): from 10 s to 32 s (both of those: 22 atoms, 5×5×5 k-mesh) on 16 vCPUs (Intel Xeon), summing to 2.6 min.", "r²SCAN relaxation (22 atoms, 3×3×3 k-mesh, spin-polarised, 5 steps): 20 s on 16 vCPUs (Intel Xeon).", "r²SCAN single point with band energies, 2 runs (22 atoms, 5×5×5 k-mesh, spin-polarised): 36 s (bands at 35 k-points) and 57 s (bands at 88 k-points) on 16 vCPUs (Intel Xeon).", "Together these used 81 vCPU-minutes."]}}